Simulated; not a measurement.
{"formula": "K2Ca(CO3)2", "space_group": "R-3m", "property": "the elastic constants, and the bulk, shear and Young's moduli, in HSE06", "method": {"name": "small strains in HSE06, starting from the crystal as relaxed in HSE06", "program": "dft", "run_in": "HSE06", "as_run": ["The DFT code strained the relaxed crystal in HSE06. Its stresses are corrected for a coarse k-mesh by runs of r²SCAN."], "by_quantity": ["bulk modulus: HSE06, Hill's mean"], "in_general": "The crystal is relaxed in HSE06, with D3 dispersion if its ground state is in HSE06+D3 or has layers, chains or molecules, and strained slightly along each independent direction, in its magnetic order. Each cell's atoms are relaxed on a coarse k-mesh, and r²SCAN's change of stress on a fine one corrects for that, except in magnetic, correlated or nearly gapless insulators. The moduli are Hill's means at 0 K. The DFT code relaxes the crystal and each strained cell's atoms, and gives the stresses. Our own scripts combine them and fit the constants."}, "notes": ["The DFT code strained the relaxed crystal in HSE06. Its stresses are corrected for a coarse k-mesh by runs of r²SCAN."], "caution": "Some of these results are doubtful; see the notes after them.", "structure": {"cell": {"a": 5.382, "c": 18.462}, "sites": [["K", "6c", 0, 0, 0.209], ["Ca", "3a", 0, 0, 0], ["C", "6c", 0, 0, 0.4113], ["O", "18h", 0.1376, 0.8624, 0.5882]], "relaxed_in": "HSE06", "starting_structure": "a measured one from the Crystallography Open Database"}, "values": {"bulk_modulus_in_HSE06_in_GPa": 45, "shear_modulus_in_HSE06_in_GPa": 23, "Young's_modulus_in_HSE06_in_GPa": 60}, "notes_on_the_results": {"notes": ["Elastic constants in GPa (atoms relaxed under strains of about 1%, x along a and y in the plane of a and b): C₁₁ = 117, C₁₂ = 35.2, C₁₃ = 24.4, C₃₃ = 48.5, C₄₄ = 14.2, C₁₄ = −6.9.", "A polycrystal, by Hill's mean: bulk modulus 45.4 GPa, shear modulus 23.3 GPa, Young's modulus 59.7 GPa, Poisson's ratio 0.28. The crystal is so anisotropic that the mean is only a rough guide, since Reuss's and Voigt's bounds put the shear modulus between 19.6 and 27.0 GPa.", "Held at HSE06's lattice and not its own, and with its atoms relaxed, r²SCAN gives a bulk modulus of 45.8 GPa and a shear modulus of 23.4 GPa."]}, "run_times": {"this_calculation": ["r²SCAN relaxation in a fixed cell for the elastic constants, 5 runs (11 atoms, 196 k-points): from 5 s (5 steps) to 18 s (6 steps) on 16 vCPUs, summing to 48 s.", "HSE06 relaxation in a fixed cell for the elastic constants, 4 runs (11 atoms, 25 k-points): from 7 s (4 steps) to 10 s (5 steps) on 16 vCPUs, summing to 33 s.", "r²SCAN single point for the elastic constants, 8 runs (11 atoms): from 4 s (25 k-points) to 8 s (196 k-points) on 4 vCPUs (AMD EPYC), summing to 48 s.", "Together these used 25 vCPU-minutes."]}}